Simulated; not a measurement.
{"formula": "Ca2MnSnCl8", "space_group": "P2/m", "property": "electric field gradients and quadrupole couplings", "method": {"name": "r²SCAN+U+rVV10 (U = 1.7 eV on Mn)", "program": "dft", "known_error": "In our tests on 74 crystals, none a known magnet or with a U, 83 quadrupole couplings lay typically 10% from the measured ones, but small ones can be far off, and in four salts with nearly degenerate d orbitals Fe's Mössbauer splittings were mostly 1.6 to 3 times too large."}, "notes": ["The gradients are for atoms at rest. Vzz is the tensor's principal value of largest size. A coupling is the size of eQVzz/h, for the isotope's tabulated quadrupole moment Q (Stone, IAEA, INDC(NDS)-0833, 2021). A site's number counts its element's sites in the structure's order.", "Spin–orbit coupling is left out, which can move the gradients at and beside Sn. In our tests it moved some heavy elements' by next to nothing, and Bi's in Bi₂Se₃ by over half.", "The gradients are those of the magnetic state, whose order, uneven filling of the orbitals or slight distortion can give a site a gradient or an asymmetry that the structure's symmetry forbids. Where it makes a site's atoms differ, the largest is given. An NQR line leaves out the hyperfine field of that order, which would split it.", "The remaining notes are on the crystal's structure and ground state.", "In our tests on five chlorides and bromides, the gap in r²SCAN with a U was up to 1.5 eV too narrow.", "r²SCAN+U+rVV10 can choose the wrong magnetic order, or give one to a crystal that really has none."], "caution": "Some of these results are doubtful; see the notes after them.", "values": {"sites": {"Ca": {"Vzz_1e21_V_per_m2": -0.67, "asymmetry": 0.69, "isotope": "43Ca", "quadrupole_coupling_size_MHz": 0.664, "highest_NQR_line_MHz": 0.135}, "Mn": {"Vzz_1e21_V_per_m2": 1.17, "asymmetry": 0.52, "isotope": "55Mn", "quadrupole_coupling_size_MHz": 9.36, "highest_NQR_line_MHz": 2.68}, "Sn": {"Vzz_1e21_V_per_m2": 3.44, "asymmetry": 0.36}, "Cl1": {"Vzz_1e21_V_per_m2": 6.81, "asymmetry": 0.91, "Vzz_axis": "towards a neighbouring Mn", "isotope": "35Cl", "quadrupole_coupling_size_MHz": 13.4, "highest_NQR_line_MHz": 7.6}, "Cl2": {"Vzz_1e21_V_per_m2": -4.97, "asymmetry": 0.97, "isotope": "35Cl", "quadrupole_coupling_size_MHz": 9.81, "highest_NQR_line_MHz": 5.63}, "Cl3": {"Vzz_1e21_V_per_m2": -7.55, "asymmetry": 0.23, "Vzz_axis": "at 86° to its shortest bond (to Mn)", "isotope": "35Cl", "quadrupole_coupling_size_MHz": 14.9, "highest_NQR_line_MHz": 7.53}}}, "structure": {"cell": {"a": 6.098, "b": 8.199, "c": 6.391, "beta": 90.14}, "sites": [["Ca", "2i", 0, 0.2407, 0], ["Mn", "1g", 0.5, 0, 0.5], ["Sn", "1h", 0.5, 0.5, 0.5], ["Cl", "2m", 0.25, 0, 0.8277], ["Cl", "2n", 0.2351, 0.5, 0.8561], ["Cl", "4o", 0.2656, 0.2259, 0.3453]], "relaxed_in": "r²SCAN+U+rVV10 (U = 1.7 eV on Mn)", "starting_structure": "a calculated one from the Alexandria database"}, "ground_state": {"method": "r²SCAN+U+rVV10", "program": "dft", "energy_above_hull_meV_per_atom": 36, "magnetic_order": "antiferromagnetic"}, "notes_on_the_results": {"notes": ["By Löwdin's projections, Cl1's p orbital along the axis of Vzz holds 1.81 electrons, and the two across it 1.89 each on average; Cl2's p orbital along the axis of Vzz holds 1.91 electrons, and the two across it 1.80 each on average; Cl3's p orbital along the axis of Vzz holds 1.93 electrons, and the two across it 1.81 each on average. These counts move charge from anions to cations, so they compare only between sites with like neighbours, and to about 0.03 electron. In our tests an imbalance of under 0.2 electron followed the gradient poorly.", "Where the asymmetry is near 1, Vzz's sign and axis say little."]}, "run_times": {"this_property": ["r²SCAN+U+rVV10 single point with electric field gradients (24 atoms, 54 k-points, spin-polarised): 51 s on 16 vCPUs (Intel Xeon).", "r²SCAN+U+rVV10 single point (24 atoms, 54 k-points, spin-polarised): 67 s on 16 vCPUs (Intel Xeon).", "Together these used 31 vCPU-minutes."]}}